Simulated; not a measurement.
{"material": "amorphous Ge₃₁Si₉Te₄₃S₁₇", "nominal_atomic_percent": {"Ge": 31.0, "S": 17.0, "Si": 9.0, "Te": 43.0}, "how_its_cells_were_made": "A learned potential (a NEP) cooled 6 melts of about 100 atoms (starting temperature 1200 K) at 0.7 K/ps, under 0.3 GPa, and another, PET-MAD, annealed them. VASP, in r²SCAN+rVV10 without spin, then relaxed each glass's atoms and volume at 0 K. The melts were cooled under a load, which was chosen to bring six trial glasses near their measured densities. So fast a quench leaves more disorder than a real glass has, and the composition may really crystallise or unmix.", "cell": "Number 6 of 6. One cell's values scatter about the glass's.", "atoms_in_the_cell": {"Ge": 31, "S": 17, "Si": 9, "Te": 43}, "structure": {"method": "A learned potential's quench, last relaxed in r²SCAN+rVV10 by our DFT code.", "cubic_cell_side_angstrom": 14.601, "positions_angstrom": {"Ge": [[13.92, 0.52, 11.06], [1.56, 8.21, 3.67], [5.85, 1.75, 8.75], [8.38, 9.33, 7.41], [9.61, 5.79, 6.76], [7.19, 13.35, 7.08], [6.53, 5.75, 0.49], [5.67, 3.36, 12.78], [10.73, 14.57, 12.17], [3.63, 3.53, 14.5], [3.31, 3.43, 4.16], [8.09, 8.7, 9.9], [0.76, 9.14, 12.18], [11.91, 4.99, 2.6], [1.28, 3.35, 13.45], [4.44, 8.71, 8.9], [11.28, 11.46, 9.12], [9.47, 3.21, 13.92], [8.8, 13.86, 10.81], [14.46, 4.52, 2.32], [3.64, 5.83, 6.88], [7.29, 1.18, 10.73], [5.2, 6.52, 11.82], [3.22, 0.62, 10.7], [5.69, 2.14, 6.24], [12.3, 8.0, 7.93], [13.06, 5.71, 13.9], [13.81, 6.11, 6.76], [0.86, 3.53, 8.53], [11.34, 3.02, 5.44], [0.29, 11.19, 9.17]], "S": [[5.2, 9.64, 2.81], [13.06, 11.42, 3.6], [13.59, 9.4, 13.75], [0.34, 8.95, 5.59], [3.88, 12.01, 0.33], [12.59, 14.53, 1.95], [0.57, 6.41, 14.39], [7.44, 6.78, 2.29], [6.73, 9.61, 0.01], [2.19, 10.89, 7.91], [0.51, 12.4, 0.86], [0.65, 13.99, 4.17], [9.98, 12.76, 3.65], [8.76, 9.65, 2.96], [2.08, 11.05, 3.35], [14.08, 8.27, 2.54], [2.18, 9.15, 0.35]], "Si": [[11.73, 12.64, 2.44], [8.97, 11.62, 2.14], [2.15, 11.11, 1.2], [0.15, 8.36, 0.57], [13.36, 0.42, 3.91], [7.04, 8.83, 1.99], [0.32, 12.27, 3.01], [1.96, 9.02, 6.92], [5.56, 10.99, 1.19]], "Te": [[10.23, 6.81, 9.16], [7.64, 6.67, 12.96], [1.67, 5.41, 4.96], [8.36, 3.44, 11.35], [1.32, 11.81, 11.49], [2.02, 7.25, 8.76], [12.83, 12.93, 12.07], [7.37, 0.47, 5.16], [5.77, 4.22, 4.66], [0.73, 0.83, 8.87], [12.85, 4.01, 8.08], [13.46, 3.2, 0.09], [11.66, 0.32, 5.73], [6.26, 6.71, 9.3], [3.96, 6.03, 0.69], [4.22, 8.37, 5.97], [0.91, 4.73, 11.15], [10.12, 3.21, 2.9], [7.81, 7.36, 5.78], [8.96, 3.36, 6.97], [8.03, 11.76, 12.14], [13.32, 12.68, 7.81], [2.75, 2.12, 1.97], [6.92, 12.98, 1.73], [4.34, 9.13, 11.94], [11.11, 6.67, 0.67], [9.52, 0.56, 14.35], [10.8, 11.5, 0.38], [12.86, 5.65, 11.32], [3.97, 3.14, 9.96], [6.97, 11.06, 5.98], [11.66, 6.39, 5.06], [5.55, 0.66, 12.64], [7.03, 3.2, 0.68], [1.38, 0.78, 12.83], [11.8, 2.04, 11.06], [5.96, 10.81, 10.44], [13.34, 9.27, 10.09], [10.88, 10.03, 6.77], [3.21, 1.43, 5.88], [14.2, 2.73, 4.32], [4.95, 13.88, 8.38], [9.56, 13.66, 8.34]]}}, "density": {"method": "The volume that VASP's r²SCAN+rVV10 gave after the learned potential's quench.", "known_error": "It was about 4% under the measured density in 32 chalcogenide glasses and films.", "g_per_cm3": 4.55}, "thermal_conductivity": {"method": "Calculated by the harmonic theory of Allen and Feldman, in r²SCAN+rVV10 without spin, by our plane-wave PAW DFT code. That relaxed the cell's atoms again at its volume, to 0.003 eV/Å, and found its force constants by perturbation theory, at 300 eV and Γ. They were interpolated to 4×4×4 wavevectors. The long-ranged forces of the Born charges are left out in this cell, where the filled and empty levels at that k-point, which may be a defect's, lie within 0.5 eV, and the levels there are smeared by 0.05 eV. A mode's diffusivity sums its couplings to the others by the heat flux, and we gave that sum's delta function a Gaussian's standard deviation of 0.41 meV, which is four spacings of the lower half of the modes. The modes have Bose–Einstein statistics, and the structure is frozen at every temperature. Anharmonicity, the long free paths of sound waves, any electrons' heat and a film's interfaces are left out.", "known_error": "It usually reads low, and it failed its check on changes. For about 35 chalcogenide glasses and films at room temperature, it gave a median of about 0.75 of the measured value, and 0.6 to 1.15 for eight in ten. Most bulk selenides read about 0.7, as did Ge₂Sb₂Te₅, the best-measured film, while one laboratory's films and two Te-rich glasses mostly read high. It followed the changes among bulk Ge–Ga–Se glasses, but among like tellurides it did worse than assuming none. Other temperatures are unchecked, and many such glasses soften or crystallise below 600 K.", "at_300_k_w_per_m_k": 0.148, "along_x_y_and_z_at_300_k_w_per_m_k": [0.164, 0.15, 0.13], "by_temperature_w_per_m_k": {"100 K": 0.134, "150 K": 0.142, "200 K": 0.145, "250 K": 0.147, "300 K": 0.148, "400 K": 0.149, "500 K": 0.149, "600 K": 0.15}}, "run_times": ["r²SCAN+rVV10 relaxation, perturbation theory and Allen–Feldman sums in our DFT code (100 atoms): 746 s on 16 vCPUs (AMD EPYC)."]}